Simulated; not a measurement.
{"formula": "AgCuZnSiTe4", "space_group": "I-4", "property": "orbital make-up of the electronic states", "method": {"name": "r²SCAN+rVV10, with Löwdin's projections of the states", "program": "our DFT code", "known_error": "In our tests on 61 crystals, our DFT code and VASP agreed within 0.05 eV on a centre and 1 point on a share nine times in ten, but another choice of orbitals often changes a share by 10 to 60% of itself, and typically moves a centre by 0.1 eV, or by 0.3 for an early metal's d and 0.7 for a metal's p."}, "notes": ["Our DFT code projects the states on free atoms' orbitals, made orthogonal by Löwdin's method, and our own script averages over energy, so counts and shares are approximate.", "A shell's centre is the mean energy of the middle 80% of its filled states, over all its element's atoms, and its marks are the means around their 10% and 90% points. Its count includes its share of the bonds, so a formally empty shell has one too.", "In our tests against measurement (in arXiv:1505.05245 and arXiv:2007.11150), r²SCAN put the d states of Zn and Cd 1.6 to 3.2 eV too high.", "Energies are from the valence-band top, and states are counted down to −12 eV, or −17 for Zn 3d, Si 3p, Te 5s and Te 5p. A shell may have gaps between its marks, so its centre is a mean and needn't be a level. Weight in a distant band can pull a mark far out, and the centre too.", "The shares of the highest filled and the lowest empty state are means over any states that are degenerate with them. Those within 0.3 eV can differ, since a flatter band nearby can outweigh that state.", "These states are calculated without spin–orbit coupling, which would split Te 5p, and could mix or swap the make-up of the band edges.", "The remaining notes are on the crystal's structure and ground state.", "The ground state's two gaps alone don't show whether spin–orbit coupling has inverted the bands.", "r²SCAN+rVV10 puts Cu's and Ag's filled d levels too high, so such a compound's gap is typically 0.6 to 1.1 eV too narrow, and can close.", "With spin–orbit coupling a gap in r²SCAN+rVV10 is usually too narrow, unless the bands are inverted, so it needn't be nearer the real one than the gap without."], "caution": "Some of these results are doubtful; see the notes after them.", "structure": {"cell": {"a": 6.038, "c": 12.176}, "sites": [["Ag", "2a", 0, 0, 0], ["Cu", "2b", 0, 0, 0.5], ["Zn", "2c", 0, 0.5, 0.25], ["Si", "2d", 0, 0.5, 0.75], ["Te", "8g", 0.228, 0.2461, 0.6266]], "relaxed_in": "r²SCAN+rVV10", "starting_structure": "a calculated one from the Open Quantum Materials Database"}, "values": {"filled_shells": {"Ag 4d": {"electrons_per_atom": 9.9, "centre_eV": -4.34, "lower_mark_eV": -5.1, "upper_mark_eV": -2.6}, "Cu 3d": {"electrons_per_atom": 9.8, "centre_eV": -2.38, "lower_mark_eV": -3.6, "upper_mark_eV": -1.2}, "Zn 3d": {"electrons_per_atom": 10.0, "centre_eV": -7.57, "lower_mark_eV": -7.7, "upper_mark_eV": -7.4}, "Si 3p": {"electrons_per_atom": 2.5, "centre_eV": null, "lower_mark_eV": null, "upper_mark_eV": -2.3}, "Te 5s": {"electrons_per_atom": 1.8, "centre_eV": -11.81, "lower_mark_eV": -13.0, "upper_mark_eV": -7.2}, "Te 5p": {"electrons_per_atom": 4.6, "centre_eV": -3.29, "lower_mark_eV": -6.0, "upper_mark_eV": -0.9}}, "shares_within_0.3_eV_of_the_valence_band_top_percent": {"Te 5p": 70, "Cu 3d": 17, "Ag 4d": 6, "Si 3p": 1, "the rest": 4}, "shares_within_0.3_eV_of_the_conduction_band_bottom_percent": {"Te 5p": 41, "Te 5s": 8, "Si 3p": 3, "Cu 3d": 2, "Ag 4d": 1, "the rest": 45}, "shares_of_the_highest_filled_state_percent": {"Te 5p": 73, "Cu 3d": 17, "Ag 4d": 7, "the rest": 3}, "shares_of_the_lowest_empty_state_percent": {"Te 5p": 27, "Te 5s": 19, "Cu 3d": 2, "Ag 4d": 1, "the rest": 51}}, "ground_state": {"method": "r²SCAN+rVV10", "program": "our DFT code", "energy_above_hull_meV_per_atom": 28, "magnetic_order": "none"}, "notes_on_the_results": {"notes": ["Part of Si 3p lies far down, among the s bands, which pull its lower mark down to −11.9 eV, and can pull its centre too, which comes out at −5.49 eV, so neither is given as a value.", "The rest of the states lies in shells that aren't named, such as most elements' outer s, or in no orbital, as between the atoms. At the conduction-band bottom it is so large that the named shells are a poor description. Most metals' empty p shells aren't projected on, so their neighbours' counts and shares take in part of that weight."]}, "run_times": {"this_property": ["Our DFT code, r²SCAN+rVV10 single point with density of states (8 atoms, 6×6×6 k-mesh, 10×10×10 k-mesh for the density of states): 30 s on 16 vCPUs (AMD EPYC)."]}}